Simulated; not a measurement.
{"formula": "Hf3MnFe2", "space_group": "P4/mmm", "property": "magnetic moments under pressure", "method": {"name": "r²SCAN, from cells of slightly less and more volume with the shape and atoms relaxed, at 0 K", "program": "dft", "known_error": "In our tests of r²SCAN on three strongly magnetic metals, the net moment's fall with pressure was within 12% of the measured one in two of them, but three times too small in YFe₂, and in 29 crystals whose d ln m/d ln V was 1 or more, another meta-GGA found no magnetic order in half, and typically differed by a factor of two in the rest."}, "notes": ["The values leave out spin–orbit coupling.", "The remaining notes are on the crystal's structure and ground state.", "r²SCAN puts the magnetic metals Cr, Fe and Co too low in energy beside many of their compounds, so one that has been made can seem unstable, most of all where that element is among its competing phases.", "r²SCAN can give a metal moments that are too large, or that the real one lacks, and can choose the wrong order."], "caution": "The crystal's structure or ground state is in some doubt; see the notes after the results.", "structure": {"cell": {"a": 3.171, "c": 9.566}, "sites": [["Hf", "1a", 0, 0, 0], ["Hf", "2g", 0, 0, 0.3225], ["Mn", "1d", 0.5, 0.5, 0.5], ["Fe", "2h", 0.5, 0.5, 0.1631]], "relaxed_in": "r²SCAN", "starting_structure": "a calculated one from the Alexandria database"}, "values": {"log_moment_slope_with_log_volume": 2.39, "hydrostatic_bulk_modulus_GPa": 120}, "ground_state": {"method": "r²SCAN", "program": "dft", "energy_above_hull_meV_per_atom": 86, "magnetic_order": "antiferromagnetic"}, "notes_on_the_results": {"notes": ["With 2% less and more volume (steps of 0.02 in ln V), and the shape and atoms relaxed, in the same magnetic order, the pressure changes by +2.51 and −2.28 GPa, which is a bulk modulus of 120 GPa. Each 1% of volume changes a by 0.33% and c by 0.34%.", "The integral of the spin density's size, which is 1.07 μB per atom, changes by −4.94% when squeezed and by +4.62% when stretched, so d ln m/d ln V is 2.39.", "The remaining notes are on the crystal's structure and ground state.", "Against the structure on which the magnetic orders were first compared, the lowest one's relaxation strains the crystal by up to 2.0% and shifts atoms by up to 0.04 Å."]}, "run_times": {"this_property": ["r²SCAN relaxation in a fixed cell, 5 runs (12 atoms, 484 k-points, spin-polarised): from 46 s (1 step) to 83 s (4 steps) on 16 vCPUs (AMD EPYC), summing to 5.2 min."]}}